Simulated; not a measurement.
{"formula": "CaFe4Sb12", "space_group": "Im-3", "property": "Bader charges", "method": {"name": "r²SCAN, with Bader's analysis of the density", "program": "our DFT code", "known_error": "In our tests on over 100 crystals, our DFT code's and VASP's mean charges of an element differed by 0.01 e in the median, and by about 0.3 e at most, in perchlorates, where our DFT code's match a calculation with all the electrons."}, "notes": ["A Bader charge is not an oxidation state: in a salt it's usually smaller, and in an alloy it also counts how the atoms share the space.", "Our own script averages the atoms' charges, and gives any maximum of the density on a bond between two like atoms of a non-metal or metalloid to those atoms.", "Electrons between the atoms, as in an electride, count as an atom's unless the density has a maximum there.", "The values leave out spin–orbit coupling.", "The remaining notes are on the crystal's structure and ground state.", "r²SCAN puts the magnetic metals Cr, Fe and Co too low in energy beside many of their compounds, so one that has been made can seem unstable, most of all where that element is among its competing phases.", "r²SCAN can give a metal moments that are too large, or that the real one lacks, and can choose the wrong order."], "values": {"mean_charges_e": {"Ca": 1.41, "Fe": 0.01, "Sb": -0.12}, "mean_basin_volumes_Å3": {"Ca": 14.9, "Fe": 13.5, "Sb": 26.7}}, "structure": {"cell": {"a": 9.199}, "sites": [["Ca", "2a", 0, 0, 0], ["Fe", "8c", 0.25, 0.25, 0.25], ["Sb", "24g", 0, 0.1598, 0.3364]], "relaxed_in": "r²SCAN", "starting_structure": "a calculated one from the Materials Project"}, "ground_state": {"method": "r²SCAN", "program": "our DFT code", "energy_above_hull_meV_per_atom": 47, "magnetic_order": "antiferromagnetic"}, "run_times": {"this_property": ["Our DFT code, r²SCAN single point with Bader charges (34 atoms, 128 k-points, spin-polarised): 62 s on 16 vCPUs (AMD EPYC)."]}}